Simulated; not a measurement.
{"formula": "Mo3Se2S4", "space_group": "P3m1", "property": "infrared spectrum", "method": {"name": "r²SCAN+rVV10, from the harmonic vibrations at Γ and the Born charges, with the response to a field in r²SCAN", "program": "dft", "known_error": "In our tests of r²SCAN on 200 measured infrared and Raman lines of 41 crystals, half of the frequencies were within 1.6% and nine in ten within 7%, soft ones worst, but no intensity was compared with a measurement."}, "notes": ["By symmetry, the optical modes are 8A1 + 8E, seen in both Raman and infrared spectra.", "Only a few kinds of bond are examined in naming a mode's motion, so it may also stretch others.", "The lines are at their harmonic, transverse frequencies. Stability away from Γ wasn't calculated. Intensities are areas, averaged over directions and for a mole of the formula as it's written. A relative one has the largest as 100. Brackets give the direction of the field that is absorbed. Only the main shares of the kinetic energy are given."], "caution": "Some of these results are doubtful; see the notes after them.", "structure": {"cell": {"a": 3.214, "c": 19.581}, "sites": [["Mo", "1a", 0, 0, 0], ["Mo", "1a", 0, 0, 0.3572], ["Mo", "1b", "1/3", "2/3", 0.673], ["Se", "1b", "1/3", "2/3", 0.0863], ["Se", "1b", "1/3", "2/3", 0.9137], ["S", "1a", 0, 0, 0.5942], ["S", "1a", 0, 0, 0.7518], ["S", "1b", "1/3", "2/3", 0.2785], ["S", "1b", "1/3", "2/3", 0.436]], "relaxed_in": "r²SCAN+rVV10", "starting_structure": "a calculated one from the Alexandria database"}, "values": {"infrared_active_lines": 16, "strongest_line_cm-1": 294, "its_intensity_km_per_mol": 96.6, "total_intensity_km_per_mol": 181, "highest_polar_longitudinal_frequency_cm-1": 466, "lines": [{"frequency_cm-1": 4, "symmetry": "E (⊥ c)", "relative_intensity": 0, "raman_active": true, "kinetic_energy": "Mo 50%, Se 27%, S 23%"}, {"frequency_cm-1": 26, "symmetry": "E (⊥ c)", "relative_intensity": 0, "raman_active": true, "kinetic_energy": "Mo 57%, S 35%"}, {"frequency_cm-1": 37, "symmetry": "A1 (∥ c)", "relative_intensity": 0, "raman_active": true, "kinetic_energy": "Mo 49%, Se 33%, S 19%"}, {"frequency_cm-1": 46, "symmetry": "A1 (∥ c)", "relative_intensity": 0, "raman_active": true, "kinetic_energy": "Mo 60%, S 38%"}, {"frequency_cm-1": 171, "symmetry": "E (⊥ c)", "relative_intensity": 0, "raman_active": true, "kinetic_energy": "Se 100%"}, {"frequency_cm-1": 247, "symmetry": "A1 (∥ c)", "relative_intensity": 0, "raman_active": true, "kinetic_energy": "Se 100%", "motion": "stretches Mo–Se"}, {"frequency_cm-1": 280, "symmetry": "E (⊥ c)", "relative_intensity": 0, "raman_active": true, "kinetic_energy": "S 100%", "motion": "stretches Mo–S"}, {"frequency_cm-1": 282, "symmetry": "E (⊥ c)", "relative_intensity": 0, "raman_active": true, "kinetic_energy": "S 100%", "motion": "stretches Mo–S"}, {"frequency_cm-1": 294, "symmetry": "E (⊥ c)", "relative_intensity": 100, "raman_active": true, "kinetic_energy": "Mo 62%, Se 38%", "motion": "stretches Mo–Se"}, {"frequency_cm-1": 362, "symmetry": "A1 (∥ c)", "relative_intensity": 4, "raman_active": true, "kinetic_energy": "Mo 62%, Se 38%", "motion": "stretches Mo–Se"}, {"frequency_cm-1": 377, "symmetry": "E (⊥ c)", "relative_intensity": 33, "raman_active": true, "kinetic_energy": "S 60%, Mo 40%", "motion": "stretches Mo–S"}, {"frequency_cm-1": 377, "symmetry": "E (⊥ c)", "relative_intensity": 38, "raman_active": true, "kinetic_energy": "S 60%, Mo 40%", "motion": "stretches Mo–S"}, {"frequency_cm-1": 409, "symmetry": "A1 (∥ c)", "relative_intensity": 0, "raman_active": true, "kinetic_energy": "S 100%", "motion": "stretches Mo–S"}, {"frequency_cm-1": 412, "symmetry": "A1 (∥ c)", "relative_intensity": 0, "raman_active": true, "kinetic_energy": "S 100%", "motion": "stretches Mo–S"}, {"frequency_cm-1": 464, "symmetry": "A1 (∥ c)", "relative_intensity": 12, "raman_active": true, "kinetic_energy": "S 60%, Mo 40%", "motion": "stretches Mo–S"}, {"frequency_cm-1": 466, "symmetry": "A1 (∥ c)", "relative_intensity": 0, "raman_active": true, "kinetic_energy": "S 61%, Mo 39%", "motion": "stretches Mo–S"}]}, "ground_state": {"method": "r²SCAN+rVV10", "program": "dft", "energy_above_hull_meV_per_atom": 20, "magnetic_order": "none"}, "notes_on_the_results": {"notes": ["The Born charges, as means over directions and each element's atoms, are −0.91 for Mo, 0.65 for Se and 0.36 for S. A line's dipole needn't follow from the mean Born charges, since their principal values run from −1.72 to −0.43 for Mo and from 0.23 to 0.86 for Se.", "The lowest vibration at Γ, at 4 cm⁻¹, is too near zero to tell whether the crystal would distort.", "In this method a strain lowers the structure's energy, so it is mechanically unstable, and these values are for it undistorted.", "The remaining notes are on the crystal's structure and ground state.", "At its size, the gap in r²SCAN+rVV10 is typically 20 to 40% too narrow, by our tests, and can be under half the real one."]}, "run_times": {"this_property": ["r²SCAN+rVV10 finite-difference Γ-point phonons with their ground state (9 atoms, 200 k-points): 78 s on 16 vCPUs (AMD EPYC).", "r²SCAN DFPT permittivity and Born charges with their ground state (9 atoms, 200 k-points, further k-points of its own for the field's response): 22 s on 16 vCPUs (AMD EPYC).", "Together these used 27 vCPU-minutes."]}}